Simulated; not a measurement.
{"formula": "TaO(PO4)", "space_group": "P4/n", "property": "shifts of the vibrations at Γ with pressure", "method": {"name": "harmonic modes at Γ, from force constants by perturbation theory in r²SCAN, in cells with 2% less and more volume, with the shape and atoms relaxed", "program": "The DFT code, with our own scripts for the modes and their slopes", "known_error": "In our tests on 14 insulators without moments, half of 62 measured slopes, all under 10 cm⁻¹ per GPa, were met within 0.4, and nine in ten within 1.1."}, "notes": ["A Grüneisen parameter is −d ln ν/d ln V, and a slope is that times the frequency over the bulk modulus, both at zero pressure and 0 K.", "Under 50 cm⁻¹ neither a Grüneisen parameter nor a slope counts as a value, since a small error in the forces can change them much.", "In our tests, two codes' Grüneisen parameters differed by up to 0.15 for lines above 170 cm⁻¹, and mostly by up to 0.4 for those from 90 to 150, and none under 90 was compared. For a line near 90 cm⁻¹ that pressure softens fast, they were −5.9 and −4.4.", "Polar modes are taken at their transverse frequencies.", "The values leave out spin–orbit coupling.", "The remaining notes are on the crystal's structure and ground state.", "In a wide-gap oxide of Ti, V, Nb, Ta, Mo or W, the gap in r²SCAN is typically 0 to 15% below the measured edge of absorption, by our tests."], "caution": "The crystal's structure or ground state is in some doubt; see the notes after the results.", "structure": {"origin_choice": 2, "cell": {"a": 6.447, "c": 3.998}, "sites": [["Ta", "2c", 0.25, 0.25, 0.2677], ["P", "2a", 0.25, 0.75, 0], ["O", "2c", 0.25, 0.25, 0.7206], ["O", "8g", 0.0557, 0.738, 0.7821]], "relaxed_in": "r²SCAN", "starting_structure": "a calculated one from the Materials Project"}, "values": {"highest_mode_slope_cm-1_per_GPa": null, "highest_mode_gruneisen_parameter": null, "least_gruneisen_parameter_of_modes_from_50_cm-1": null, "modes": [{"frequency_cm-1": 43, "symmetry": "Ag", "allowed_in": "Raman", "gruneisen_parameter": null, "slope_cm-1_per_GPa": null, "kinetic_energy_and_motion": "O 99%; turns PO₄ groups"}, {"frequency_cm-1": 88, "symmetry": "Eg", "allowed_in": "Raman", "gruneisen_parameter": 0.1, "slope_cm-1_per_GPa": 0.1, "kinetic_energy_and_motion": "Ta 77%, O 18%"}, {"frequency_cm-1": 122, "symmetry": "Ag", "allowed_in": "Raman", "gruneisen_parameter": -0.1, "slope_cm-1_per_GPa": -0.1, "kinetic_energy_and_motion": "Ta 94%"}, {"frequency_cm-1": 161, "symmetry": "Bg", "allowed_in": "Raman", "gruneisen_parameter": 0.1, "slope_cm-1_per_GPa": 0.2, "kinetic_energy_and_motion": "O 69%, P 31%; shifts PO₄ groups"}, {"frequency_cm-1": 212, "symmetry": "Au", "allowed_in": "infrared", "gruneisen_parameter": -1.24, "slope_cm-1_per_GPa": -2.6, "kinetic_energy_and_motion": "O 47%, Ta 34%, P 20%; shifts PO₄ groups"}, {"frequency_cm-1": 213, "symmetry": "Eg", "allowed_in": "Raman", "gruneisen_parameter": null, "slope_cm-1_per_GPa": null, "kinetic_energy_and_motion": "O 87%; turns PO₄ groups"}, {"frequency_cm-1": 222, "symmetry": "Eu", "allowed_in": "infrared", "gruneisen_parameter": null, "slope_cm-1_per_GPa": null, "kinetic_energy_and_motion": "O 81%"}, {"frequency_cm-1": 277, "symmetry": "Eu", "allowed_in": "infrared", "gruneisen_parameter": -0.88, "slope_cm-1_per_GPa": -2.4, "kinetic_energy_and_motion": "O 84%, Ta 16%"}, {"frequency_cm-1": 279, "symmetry": "Eg", "allowed_in": "Raman", "gruneisen_parameter": -0.9, "slope_cm-1_per_GPa": -2.5, "kinetic_energy_and_motion": "O 87%"}, {"frequency_cm-1": 279, "symmetry": "Bu", "allowed_in": "neither Raman nor infrared", "gruneisen_parameter": null, "slope_cm-1_per_GPa": null, "kinetic_energy_and_motion": "O 100%; turns PO₄ groups"}, {"frequency_cm-1": 359, "symmetry": "Eu", "allowed_in": "infrared", "gruneisen_parameter": 1.14, "slope_cm-1_per_GPa": 4.0, "kinetic_energy_and_motion": "O 96%"}, {"frequency_cm-1": 377, "symmetry": "Au", "allowed_in": "infrared", "gruneisen_parameter": null, "slope_cm-1_per_GPa": null, "kinetic_energy_and_motion": "O 100%; bends PO₄ groups"}, {"frequency_cm-1": 383, "symmetry": "Eg", "allowed_in": "Raman", "gruneisen_parameter": null, "slope_cm-1_per_GPa": null, "kinetic_energy_and_motion": "O 89%"}, {"frequency_cm-1": 460, "symmetry": "Bg", "allowed_in": "Raman", "gruneisen_parameter": null, "slope_cm-1_per_GPa": null, "kinetic_energy_and_motion": "O 100%; bends PO₄ groups"}, {"frequency_cm-1": 464, "symmetry": "Bu", "allowed_in": "neither Raman nor infrared", "gruneisen_parameter": null, "slope_cm-1_per_GPa": null, "kinetic_energy_and_motion": "O 100%; bends PO₄ groups"}, {"frequency_cm-1": 472, "symmetry": "Ag", "allowed_in": "Raman", "gruneisen_parameter": null, "slope_cm-1_per_GPa": null, "kinetic_energy_and_motion": "O 99%; bends PO₄ groups"}, {"frequency_cm-1": 571, "symmetry": "Eu", "allowed_in": "infrared", "gruneisen_parameter": null, "slope_cm-1_per_GPa": null, "kinetic_energy_and_motion": "O 51%, P 43%; bends PO₄ groups"}, {"frequency_cm-1": 589, "symmetry": "Eg", "allowed_in": "Raman", "gruneisen_parameter": null, "slope_cm-1_per_GPa": null, "kinetic_energy_and_motion": "O 59%, P 34%; bends PO₄ groups"}, {"frequency_cm-1": 612, "symmetry": "Bg", "allowed_in": "Raman", "gruneisen_parameter": null, "slope_cm-1_per_GPa": null, "kinetic_energy_and_motion": "O 62%, P 38%; bends PO₄ groups"}, {"frequency_cm-1": 620, "symmetry": "Au", "allowed_in": "infrared", "gruneisen_parameter": null, "slope_cm-1_per_GPa": null, "kinetic_energy_and_motion": "O 58%, P 42%; bends PO₄ groups"}, {"frequency_cm-1": 670, "symmetry": "Ag", "allowed_in": "Raman", "gruneisen_parameter": -0.29, "slope_cm-1_per_GPa": -1.9, "kinetic_energy_and_motion": "O 96%; stretches Ta–O"}, {"frequency_cm-1": 673, "symmetry": "Au", "allowed_in": "infrared", "gruneisen_parameter": -0.19, "slope_cm-1_per_GPa": -1.3, "kinetic_energy_and_motion": "O 94%; stretches Ta–O"}, {"frequency_cm-1": 1007, "symmetry": "Bg", "allowed_in": "Raman", "gruneisen_parameter": null, "slope_cm-1_per_GPa": null, "kinetic_energy_and_motion": "O 70%, P 30%; stretches P–O antisymmetrically"}, {"frequency_cm-1": 1024, "symmetry": "Eu", "allowed_in": "infrared", "gruneisen_parameter": null, "slope_cm-1_per_GPa": null, "kinetic_energy_and_motion": "O 62%, P 38%; stretches P–O antisymmetrically"}, {"frequency_cm-1": 1028, "symmetry": "Eg", "allowed_in": "Raman", "gruneisen_parameter": null, "slope_cm-1_per_GPa": null, "kinetic_energy_and_motion": "O 60%, P 40%; stretches P–O antisymmetrically"}, {"frequency_cm-1": 1095, "symmetry": "Bu", "allowed_in": "neither Raman nor infrared", "gruneisen_parameter": null, "slope_cm-1_per_GPa": null, "kinetic_energy_and_motion": "O 100%; stretches P–O symmetrically"}, {"frequency_cm-1": 1119, "symmetry": "Ag", "allowed_in": "Raman", "gruneisen_parameter": null, "slope_cm-1_per_GPa": null, "kinetic_energy_and_motion": "O 100%; stretches P–O symmetrically"}, {"frequency_cm-1": 1181, "symmetry": "Au", "allowed_in": "infrared", "gruneisen_parameter": null, "slope_cm-1_per_GPa": null, "kinetic_energy_and_motion": "O 75%, P 25%; stretches P–O antisymmetrically"}], "bulk_modulus_GPa": 101, "percent_change_of_axes_for_1_percent_of_volume": {"a": 0.29, "c": 0.43}}, "ground_state": {"method": "r²SCAN", "program": "dft", "energy_above_hull_meV_per_atom": 20, "magnetic_order": "none"}, "notes_on_the_results": {"notes": ["The lines at 43, 213, 222, 279, 377, 383, 460, 464, 472, 571, 589, 612, 620, 1007, 1024, 1028, 1095, 1119 and 1181 cm⁻¹ move too unevenly on the two sides to have a single slope. Squeezing and stretching give Grüneisen parameters of 144.58 and −33.84 at 43 cm⁻¹; 1.65 and 0.19 at 213 cm⁻¹; 0.51 and −0.51 at 222 cm⁻¹; 1.33 and −0.76 at 279 cm⁻¹; 1.21 and −0.55 at 377 cm⁻¹; 0.60 and 1.24 at 383 cm⁻¹; 0.35 and −0.40 at 460 cm⁻¹; 0.71 and 1.23 at 464 cm⁻¹; 0.38 and 0.87 at 472 cm⁻¹; 0.46 and 0.19 at 571 cm⁻¹; 0.47 and 0.15 at 589 cm⁻¹; 0.25 and 0.68 at 612 cm⁻¹; 0.12 and 0.44 at 620 cm⁻¹; 0.33 and 1.01 at 1007 cm⁻¹; 0.08 and 0.60 at 1024 cm⁻¹; 0.15 and 0.61 at 1028 cm⁻¹; −0.08 and 0.55 at 1095 cm⁻¹; −0.11 and 0.53 at 1119 cm⁻¹; −0.08 and 0.64 at 1181 cm⁻¹. Any other figure for such a line is the mean of the two sides', and counts as no value.", "A separate calculation of its harmonic spectrum, by frozen waves, found no imaginary mode at its own wavevectors.", "The remaining notes are on the crystal's structure and ground state.", "The crystal lies 20 meV per atom above another structure of this formula, one from the Materials Project in space group Pnma."]}, "run_times": {"this_property": ["r²SCAN relaxation in a fixed cell, 7 runs (14 atoms, 216 k-points): from 8 s (1 step) to 25 s (13 steps) on 16 vCPUs (AMD EPYC), summing to 93 s.", "r²SCAN DFPT Γ-point phonons with their ground state, 3 runs (14 atoms, 54 k-points): 14 to 33 s each on 16 vCPUs (Intel Xeon), summing to 65 s.", "Together these used 42 vCPU-minutes."]}}